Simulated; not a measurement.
{"formula": "Mo3C2", "space_group": "R-3c", "property": "electric field gradients and quadrupole couplings", "method": {"name": "r²SCAN", "program": "dft", "known_error": "In our tests on 74 crystals, 83 quadrupole couplings of various elements lay typically 10% from the measured ones, and within 25% four times in five, though small ones can be far off."}, "notes": ["The gradients are for atoms at rest. Vzz is the tensor's principal value of largest size. A coupling is the size of eQVzz/h, for the isotope's tabulated quadrupole moment Q (Stone, IAEA, INDC(NDS)-0833, 2021)."], "caution": "Some of these results are doubtful; see the notes after them.", "values": {"sites": {"Mo": {"Vzz_1e21_V_per_m2": 6.52, "asymmetry": 0.64, "Vzz_axis": "at 88° to its shortest bond (to C)", "isotope": "95Mo", "quadrupole_coupling_size_MHz": 3.47, "highest_NQR_line_MHz": 0.973}, "C": {"Vzz_1e21_V_per_m2": 0.25, "asymmetry": 0.0}}}, "structure": {"cell": {"a": 5.161, "c": 15.201}, "sites": [["Mo", "18e", 0.3226, 0, 0.25], ["C", "12c", 0, 0, 0.1595]], "relaxed_in": "r²SCAN", "starting_structure": "a calculated one from the Alexandria database"}, "ground_state": {"method": "r²SCAN", "program": "dft", "energy_above_hull_meV_per_atom": 75, "magnetic_order": "none"}, "notes_on_the_results": {"notes": ["By Löwdin's projections, Mo's d orbitals hold 5.08 electrons, and dxy + dx²−y² − (dxz + dyz)/2 − dz² is −0.17, with z along the axis of Vzz. These counts move charge from anions to cations, so they compare only between sites with like neighbours, and to about 0.03 electron. A positive imbalance makes Vzz more positive, but uneven p orbitals, which aren't counted, often outweigh it.", "At C, a coarser mesh of k-points may change the gradient by up to a quarter, or by 0.04 × 10²¹ V/m² where it is small."]}, "run_times": {"this_property": ["r²SCAN single point with electric field gradients, 2 runs (10 atoms): 7 s (2,000 k-points) and 11 s (3,584 k-points) on 16 vCPUs (AMD EPYC).", "r²SCAN single point (10 atoms, 800 k-points): 22 s on 4 vCPUs (AMD EPYC).", "Together these used 6.3 vCPU-minutes."]}}